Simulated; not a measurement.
{"formula": "CoGa", "space_group": "Pm-3m", "property": "altermagnetism and spin splitting", "method": {"name": "r²SCAN", "program": "dft", "known_error": "Its classing of a given order agreed with a second analysis for all 137 antiferromagnets in our tests, so it is as sure as the calculated order and structure."}, "notes": ["The remaining notes are on the crystal's structure and ground state.", "r²SCAN can give a metal moments that are too large, or that the real one lacks, and can choose the wrong order."], "caution": "The crystal's structure or ground state is in some doubt; see the notes after the results.", "structure": {"cell": {"a": 2.856}, "sites": [["Co", "1a", 0, 0, 0], ["Ga", "1b", 0.5, 0.5, 0.5]], "relaxed_in": "r²SCAN", "starting_structure": "a measured one from the Crystallography Open Database"}, "values": {"is_altermagnet": false, "largest_spin_moment_within_a_sphere_μB": 0.72}, "ground_state": {"method": "r²SCAN", "program": "dft", "energy_above_hull_meV_per_atom": 0, "magnetic_order": "antiferromagnetic"}, "notes_on_the_results": {"notes": ["In the calculated order, spins are opposed in 1/3 of the Co–Co pairs at 2.86 Å and in 2/3 at 4.04 Å. The real crystal's pattern can be another.", "It isn't an altermagnet, since a translation takes one spin's atoms to the other's, which makes the two spins' bands the same at every k-point. None of the orders that were searched is one.", "The remaining notes are on the crystal's structure and ground state.", "In its magnetic order, a distortion strains the crystal by up to 1.9%, which is averaged out in the structure that is given."]}}